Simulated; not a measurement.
{"series": "the passivants of one O vacancy (at O95, a vacancy of O) in a stack of amorphous Al₂O₃ on amorphous InGaZnO₄, by the passivant", "what_changes": "the passivant", "about": "These values are gathered from the members' own records, and the series may have further members that aren't given here. A pair of members is compared in the methods that have both. The methods disagree on it if two put it in opposite orders, each by more than any stated margin, and it's otherwise too close to tell if one is within that margin. Signs are counted likewise. A percentage is null where the mean size is within the margin. Agreement between methods doesn't show that they're right.", "quantities": [{"quantity": "the binding energy against the free atoms or radicals, in eV, with the Fermi level at mid-gap in amorphous InGaZnO₄", "methods_and_checks": ["Plane-wave PAW DFT, with waves that fade out about a cutoff of 510 eV and end at 561, the one k-point (¼, ¼, ¼) and 0.01 eV of Gaussian smearing. The meta-GGA r²SCAN and the screened hybrid HSE06 each relaxed all the atoms, at a fixed lattice. The learned potential PET-MAD proposed the forms. Each defect is in its lowest held charge, and a group such as OH is whole unless a note says otherwise. A layer's band edges are calculated apart, in the same functional on a k-mesh, and lined up by the potential at its inner atoms. They are the bulk material's, and lack a thin layer's confinement, though a monolayer's are those of the lone sheet. A crystal's have r²SCAN's shift from spin–orbit coupling, which nothing else has, and a glass's lie in the tails of its bands. Against 10 measured activation energies of H₂'s reaction with dangling bonds and of the H's loss, with zero-point terms, HSE06 was 0.35 eV off on average (16% of their size). That missed our marks, but beat predicting no change between like cases. The others' mean misses were: HISS 0.36 eV (17%), r²SCAN 0.39 eV (18%). At the Si and Ge of a channel, its barriers counted from H₂ in the gas were on average 0.33 eV too low (21%), and its energies to free an H atom 0.48 eV too high (18%). Some of the measured barriers count from H₂ dissolved in the oxide, which could move that first error by 0.1 eV (6%) either way. Those are all in Si, SiGe, SiC or SiO₂, and no other material's, passivant's or step's energy was checked. r²SCAN's anharmonic X–H stretches were on average 2.6% from 12 measured ones, some of them on free surfaces. That failed our check, as it did no better between like cases than predicting no change. Against 10 measured levels of dangling bonds at Si and SiC under SiO₂, HSE06 was 0.58 eV off on average (28% of the gap). That failed our check, as it did no better between like cases than predicting no change. On Si its +1/0 levels were on average 0.31 eV too low (28%), and its 0/−1 levels 0.13 eV too high (12%). Against 46 measured levels of main-group defects in bulk crystals, placed in the middle of such stacks' channels, HSE06 gave a value for 43, and was 0.13 eV off on average (7% of the gap). That missed our marks, but beat predicting no change between like cases. Against 24 measured levels of transition metals placed likewise, HSE06 was 0.18 eV off on average (13% of the gap). That passed our check. Against 9 measured levels in insulators, which are less surely assigned, HSE06 gave a value for 7, and was 0.54 eV off on average (8% of the insulator's calculated gap), mostly too low. That missed our marks, but beat predicting no change between like cases. Against 36 measured valence offsets at insulators, HSE06 was 0.73 eV off on average (36% of their size), mostly too low. That missed our marks, but beat predicting no change between like cases. HSE06's isotropic hyperfine couplings were a median of 22% from 9 measured ones. That missed our marks, but beat predicting no change between like cases. For amorphous Al₂O₃ on amorphous InGaZnO₄, the HSE06 barrier for holes from amorphous InGaZnO₄ into amorphous Al₂O₃, as a mean over its interfaces, is 1.21 eV (127%) under one laboratory's measurement, and has the opposite sign, so which side's band edge is the higher is probably wrong here."], "members": [{"member": "2 F", "note": "At mid-gap HSE06 has the charge +2 when bare, and 0 with the passivant. Bare: In HSE06 these atoms have left their sites in the clean stack, by up to 1.8 Å: in charge +1, Zn60 and O242; in charge 0, Zn60, O140 and O242. The energies and levels of such a charge include that rearrangement.", "HSE06": 6.46, "HISS": 6.61, "r²SCAN": 7.77}, {"member": "2 H", "note": "At mid-gap HSE06 has the charge +2 when bare, and +4 with the passivant. In HSE06's charge +4 the passivant has left the vacancy's neighbours, and bonds only to O263 and O243. That charge's energies and levels are those of the open vacancy with the passivant beside it. In HSE06's charge +3 the passivant has left the vacancy's neighbours, and bonds only to O140 and O243. That charge's energies and levels are those of the open vacancy with the passivant beside it. Bare: In HSE06 these atoms have left their sites in the clean stack, by up to 1.8 Å: in charge +1, Zn60 and O242; in charge 0, Zn60, O140 and O242. The energies and levels of such a charge include that rearrangement. With the passivant: In r²SCAN charge +4 lies 0.90 eV lower, by its relaxation alone, once the defect has moved to a site nearby, which isn't counted here. With the passivant: In HSE06 these atoms have left their sites in the clean stack, by up to 1.9 Å: in charge +3 and +2, Zn60. The energies and levels of such a charge include that rearrangement. With the passivant: In HSE06 the far atoms' potential fits the model of charge +4 poorly, so its correction is less sure.", "HSE06": 7.05, "HISS": 7.31, "r²SCAN": 6.41}, {"member": "F", "note": "At mid-gap HSE06 has the charge +2 when bare, and +1 with the passivant. Bare: In HSE06 these atoms have left their sites in the clean stack, by up to 1.8 Å: in charge +1, Zn60 and O242; in charge 0, Zn60, O140 and O242. The energies and levels of such a charge include that rearrangement.", "HSE06": 3.64, "HISS": 3.76, "r²SCAN": 4.26}, {"member": "H", "note": "At mid-gap HSE06 has the charge +2 when bare, and +3 with the passivant. In HSE06's charge +3 the passivant has left the vacancy's neighbours, and bonds only to O64. The stack's own O258 lies within 1.2 Å of the vacant site, so that charge's energies and levels aren't those of an open vacancy. In HSE06's charge +2 the passivant has left the vacancy's neighbours, and bonds only to O258. That charge's energies and levels are those of the open vacancy with the passivant beside it. In HSE06's charge +1 the passivant has left the vacancy's neighbours, and bonds only to O258. That charge's energies and levels are those of the open vacancy with the passivant beside it. Bare: In HSE06 these atoms have left their sites in the clean stack, by up to 1.8 Å: in charge +1, Zn60 and O242; in charge 0, Zn60, O140 and O242. The energies and levels of such a charge include that rearrangement. With the passivant: In HSE06 these atoms have left their sites in the clean stack, by up to 1.9 Å: in charge +3, Zn60 and O258; in charge +2 and +1, Zn60. The energies and levels of such a charge include that rearrangement. With the passivant: In HSE06's charge +3, +2 and +1 the stack has rebonded well beyond the defect, and an atom over 5 Å away has moved by over 1 Å. Its energy and levels include that rearrangement."}, {"member": "N", "note": "At mid-gap HSE06 has the charge +2 when bare, and +5 with the passivant. In HSE06's charge +5, +4 and +3 the passivated vacancy has moved or spread, by the test that the bare one has. Such a charge's energies and levels include that rearrangement. Bare: In HSE06 these atoms have left their sites in the clean stack, by up to 1.8 Å: in charge +1, Zn60 and O242; in charge 0, Zn60, O140 and O242. The energies and levels of such a charge include that rearrangement. With the passivant: In HSE06 charge +2 lies 0.36 eV lower, by its relaxation alone, once the defect has moved to a site nearby, which isn't counted here. With the passivant: In HSE06 these atoms have left their sites in the clean stack, by up to 2.7 Å: in charge +5 and +4, N271, Zn60, O75, O140 and O243; in charge +3, N271 and O140; in charge +2, N271; in charge +1, N271 and Zn60; in charge −1, Zn60. The energies and levels of such a charge include that rearrangement. With the passivant: In charge +5 and +1 the atoms ended in different forms in HSE06 and r²SCAN, so part of their difference is one of structure. With the passivant: In HSE06's charge +5, +4 and −1 the stack has rebonded well beyond the defect, and an atom over 5 Å away has moved by over 1 Å. Its energy and levels include that rearrangement. With the passivant: In HSE06 the far atoms' potential fits the model of charge +5, +4 and +3 poorly, so its correction is less sure.", "r²SCAN": 2.49}]}, {"quantity": "the energy that passivation takes up, in eV, with atoms exchanged with their elements and the Fermi level at mid-gap in amorphous InGaZnO₄"}, {"quantity": "the level +4/+3 with the passivant, in eV over the valence edge of amorphous InGaZnO₄", "methods_and_checks": ["Plane-wave PAW DFT, with waves that fade out about a cutoff of 510 eV and end at 561, the one k-point (¼, ¼, ¼) and 0.01 eV of Gaussian smearing. The meta-GGA r²SCAN and the screened hybrid HSE06 each relaxed all the atoms, at a fixed lattice. The learned potential PET-MAD proposed the forms. Each defect is in its lowest held charge, and a group such as OH is whole unless a note says otherwise. A layer's band edges are calculated apart, in the same functional on a k-mesh, and lined up by the potential at its inner atoms. They are the bulk material's, and lack a thin layer's confinement, though a monolayer's are those of the lone sheet. A crystal's have r²SCAN's shift from spin–orbit coupling, which nothing else has, and a glass's lie in the tails of its bands. Against 10 measured activation energies of H₂'s reaction with dangling bonds and of the H's loss, with zero-point terms, HSE06 was 0.35 eV off on average (16% of their size). That missed our marks, but beat predicting no change between like cases. The others' mean misses were: HISS 0.36 eV (17%), r²SCAN 0.39 eV (18%). At the Si and Ge of a channel, its barriers counted from H₂ in the gas were on average 0.33 eV too low (21%), and its energies to free an H atom 0.48 eV too high (18%). Some of the measured barriers count from H₂ dissolved in the oxide, which could move that first error by 0.1 eV (6%) either way. Those are all in Si, SiGe, SiC or SiO₂, and no other material's, passivant's or step's energy was checked. r²SCAN's anharmonic X–H stretches were on average 2.6% from 12 measured ones, some of them on free surfaces. That failed our check, as it did no better between like cases than predicting no change. Against 10 measured levels of dangling bonds at Si and SiC under SiO₂, HSE06 was 0.58 eV off on average (28% of the gap). That failed our check, as it did no better between like cases than predicting no change. On Si its +1/0 levels were on average 0.31 eV too low (28%), and its 0/−1 levels 0.13 eV too high (12%). Against 46 measured levels of main-group defects in bulk crystals, placed in the middle of such stacks' channels, HSE06 gave a value for 43, and was 0.13 eV off on average (7% of the gap). That missed our marks, but beat predicting no change between like cases. Against 24 measured levels of transition metals placed likewise, HSE06 was 0.18 eV off on average (13% of the gap). That passed our check. Against 9 measured levels in insulators, which are less surely assigned, HSE06 gave a value for 7, and was 0.54 eV off on average (8% of the insulator's calculated gap), mostly too low. That missed our marks, but beat predicting no change between like cases. Against 36 measured valence offsets at insulators, HSE06 was 0.73 eV off on average (36% of their size), mostly too low. That missed our marks, but beat predicting no change between like cases. HSE06's isotropic hyperfine couplings were a median of 22% from 9 measured ones. That missed our marks, but beat predicting no change between like cases. For amorphous Al₂O₃ on amorphous InGaZnO₄, the HSE06 barrier for holes from amorphous InGaZnO₄ into amorphous Al₂O₃, as a mean over its interfaces, is 1.21 eV (127%) under one laboratory's measurement, and has the opposite sign, so which side's band edge is the higher is probably wrong here."], "members": [{"member": "2 H", "note": "In HSE06 these two charges are never the lowest together. In HSE06's charge +4 the passivant has left the vacancy's neighbours, and bonds only to O263 and O243. That charge's energies and levels are those of the open vacancy with the passivant beside it. In HSE06's charge +3 the passivant has left the vacancy's neighbours, and bonds only to O140 and O243. That charge's energies and levels are those of the open vacancy with the passivant beside it. Bare: In HSE06 these atoms have left their sites in the clean stack, by up to 1.8 Å: in charge +1, Zn60 and O242; in charge 0, Zn60, O140 and O242. The energies and levels of such a charge include that rearrangement. With the passivant: In r²SCAN charge +4 lies 0.90 eV lower, by its relaxation alone, once the defect has moved to a site nearby, which isn't counted here. With the passivant: In HSE06 these atoms have left their sites in the clean stack, by up to 1.9 Å: in charge +3 and +2, Zn60. The energies and levels of such a charge include that rearrangement. With the passivant: In HSE06 the far atoms' potential fits the model of charge +4 poorly, so its correction is less sure.", "HSE06": 2.6, "HISS": 3.1, "TASK": 2.02, "r²SCAN": 1.79}, {"member": "N", "note": "In HSE06 these two charges are never the lowest together. In HSE06's charge +5, +4 and +3 the passivated vacancy has moved or spread, by the test that the bare one has. Such a charge's energies and levels include that rearrangement. Bare: In HSE06 these atoms have left their sites in the clean stack, by up to 1.8 Å: in charge +1, Zn60 and O242; in charge 0, Zn60, O140 and O242. The energies and levels of such a charge include that rearrangement. With the passivant: In HSE06 charge +2 lies 0.36 eV lower, by its relaxation alone, once the defect has moved to a site nearby, which isn't counted here. With the passivant: In HSE06 these atoms have left their sites in the clean stack, by up to 2.7 Å: in charge +5 and +4, N271, Zn60, O75, O140 and O243; in charge +3, N271 and O140; in charge +2, N271; in charge +1, N271 and Zn60; in charge −1, Zn60. The energies and levels of such a charge include that rearrangement. With the passivant: In charge +5 and +1 the atoms ended in different forms in HSE06 and r²SCAN, so part of their difference is one of structure. With the passivant: In HSE06's charge +5, +4 and −1 the stack has rebonded well beyond the defect, and an atom over 5 Å away has moved by over 1 Å. Its energy and levels include that rearrangement. With the passivant: In HSE06 the far atoms' potential fits the model of charge +5, +4 and +3 poorly, so its correction is less sure.", "r²SCAN": 1.35}]}, {"quantity": "the level +3/+2 with the passivant, in eV over the valence edge of amorphous InGaZnO₄", "methods_and_checks": ["Plane-wave PAW DFT, with waves that fade out about a cutoff of 510 eV and end at 561, the one k-point (¼, ¼, ¼) and 0.01 eV of Gaussian smearing. The meta-GGA r²SCAN and the screened hybrid HSE06 each relaxed all the atoms, at a fixed lattice. The learned potential PET-MAD proposed the forms. Each defect is in its lowest held charge, and a group such as OH is whole unless a note says otherwise. A layer's band edges are calculated apart, in the same functional on a k-mesh, and lined up by the potential at its inner atoms. They are the bulk material's, and lack a thin layer's confinement, though a monolayer's are those of the lone sheet. A crystal's have r²SCAN's shift from spin–orbit coupling, which nothing else has, and a glass's lie in the tails of its bands. Against 10 measured activation energies of H₂'s reaction with dangling bonds and of the H's loss, with zero-point terms, HSE06 was 0.35 eV off on average (16% of their size). That missed our marks, but beat predicting no change between like cases. The others' mean misses were: HISS 0.36 eV (17%), r²SCAN 0.39 eV (18%). At the Si and Ge of a channel, its barriers counted from H₂ in the gas were on average 0.33 eV too low (21%), and its energies to free an H atom 0.48 eV too high (18%). Some of the measured barriers count from H₂ dissolved in the oxide, which could move that first error by 0.1 eV (6%) either way. Those are all in Si, SiGe, SiC or SiO₂, and no other material's, passivant's or step's energy was checked. r²SCAN's anharmonic X–H stretches were on average 2.6% from 12 measured ones, some of them on free surfaces. That failed our check, as it did no better between like cases than predicting no change. Against 10 measured levels of dangling bonds at Si and SiC under SiO₂, HSE06 was 0.58 eV off on average (28% of the gap). That failed our check, as it did no better between like cases than predicting no change. On Si its +1/0 levels were on average 0.31 eV too low (28%), and its 0/−1 levels 0.13 eV too high (12%). Against 46 measured levels of main-group defects in bulk crystals, placed in the middle of such stacks' channels, HSE06 gave a value for 43, and was 0.13 eV off on average (7% of the gap). That missed our marks, but beat predicting no change between like cases. Against 24 measured levels of transition metals placed likewise, HSE06 was 0.18 eV off on average (13% of the gap). That passed our check. Against 9 measured levels in insulators, which are less surely assigned, HSE06 gave a value for 7, and was 0.54 eV off on average (8% of the insulator's calculated gap), mostly too low. That missed our marks, but beat predicting no change between like cases. Against 36 measured valence offsets at insulators, HSE06 was 0.73 eV off on average (36% of their size), mostly too low. That missed our marks, but beat predicting no change between like cases. HSE06's isotropic hyperfine couplings were a median of 22% from 9 measured ones. That missed our marks, but beat predicting no change between like cases. For amorphous Al₂O₃ on amorphous InGaZnO₄, the HSE06 barrier for holes from amorphous InGaZnO₄ into amorphous Al₂O₃, as a mean over its interfaces, is 1.21 eV (127%) under one laboratory's measurement, and has the opposite sign, so which side's band edge is the higher is probably wrong here."], "members": [{"member": "2 H", "note": "In HSE06 these two charges are never the lowest together. In HSE06's charge +4 the passivant has left the vacancy's neighbours, and bonds only to O263 and O243. That charge's energies and levels are those of the open vacancy with the passivant beside it. In HSE06's charge +3 the passivant has left the vacancy's neighbours, and bonds only to O140 and O243. That charge's energies and levels are those of the open vacancy with the passivant beside it. Bare: In HSE06 these atoms have left their sites in the clean stack, by up to 1.8 Å: in charge +1, Zn60 and O242; in charge 0, Zn60, O140 and O242. The energies and levels of such a charge include that rearrangement. With the passivant: In r²SCAN charge +4 lies 0.90 eV lower, by its relaxation alone, once the defect has moved to a site nearby, which isn't counted here. With the passivant: In HSE06 these atoms have left their sites in the clean stack, by up to 1.9 Å: in charge +3 and +2, Zn60. The energies and levels of such a charge include that rearrangement. With the passivant: In HSE06 the far atoms' potential fits the model of charge +4 poorly, so its correction is less sure.", "HSE06": 1.49, "HISS": 1.87, "TASK": 0.38}, {"member": "H", "note": "In HSE06 these two charges are never the lowest together. In HSE06's charge +3 the passivant has left the vacancy's neighbours, and bonds only to O64. The stack's own O258 lies within 1.2 Å of the vacant site, so that charge's energies and levels aren't those of an open vacancy. In HSE06's charge +2 the passivant has left the vacancy's neighbours, and bonds only to O258. That charge's energies and levels are those of the open vacancy with the passivant beside it. In HSE06's charge +1 the passivant has left the vacancy's neighbours, and bonds only to O258. That charge's energies and levels are those of the open vacancy with the passivant beside it. Bare: In HSE06 these atoms have left their sites in the clean stack, by up to 1.8 Å: in charge +1, Zn60 and O242; in charge 0, Zn60, O140 and O242. The energies and levels of such a charge include that rearrangement. With the passivant: In HSE06 these atoms have left their sites in the clean stack, by up to 1.9 Å: in charge +3, Zn60 and O258; in charge +2 and +1, Zn60. The energies and levels of such a charge include that rearrangement. With the passivant: In HSE06's charge +3, +2 and +1 the stack has rebonded well beyond the defect, and an atom over 5 Å away has moved by over 1 Å. Its energy and levels include that rearrangement."}, {"member": "N", "note": "In HSE06 these two charges are never the lowest together. In HSE06's charge +5, +4 and +3 the passivated vacancy has moved or spread, by the test that the bare one has. Such a charge's energies and levels include that rearrangement. Bare: In HSE06 these atoms have left their sites in the clean stack, by up to 1.8 Å: in charge +1, Zn60 and O242; in charge 0, Zn60, O140 and O242. The energies and levels of such a charge include that rearrangement. With the passivant: In HSE06 charge +2 lies 0.36 eV lower, by its relaxation alone, once the defect has moved to a site nearby, which isn't counted here. With the passivant: In HSE06 these atoms have left their sites in the clean stack, by up to 2.7 Å: in charge +5 and +4, N271, Zn60, O75, O140 and O243; in charge +3, N271 and O140; in charge +2, N271; in charge +1, N271 and Zn60; in charge −1, Zn60. The energies and levels of such a charge include that rearrangement. With the passivant: In charge +5 and +1 the atoms ended in different forms in HSE06 and r²SCAN, so part of their difference is one of structure. With the passivant: In HSE06's charge +5, +4 and −1 the stack has rebonded well beyond the defect, and an atom over 5 Å away has moved by over 1 Å. Its energy and levels include that rearrangement. With the passivant: In HSE06 the far atoms' potential fits the model of charge +5, +4 and +3 poorly, so its correction is less sure.", "r²SCAN": 0.97}]}, {"quantity": "the level +2/+1 with the passivant, in eV over the valence edge of amorphous InGaZnO₄", "methods_and_checks": ["Plane-wave PAW DFT, with waves that fade out about a cutoff of 510 eV and end at 561, the one k-point (¼, ¼, ¼) and 0.01 eV of Gaussian smearing. The meta-GGA r²SCAN and the screened hybrid HSE06 each relaxed all the atoms, at a fixed lattice. The learned potential PET-MAD proposed the forms. Each defect is in its lowest held charge, and a group such as OH is whole unless a note says otherwise. A layer's band edges are calculated apart, in the same functional on a k-mesh, and lined up by the potential at its inner atoms. They are the bulk material's, and lack a thin layer's confinement, though a monolayer's are those of the lone sheet. A crystal's have r²SCAN's shift from spin–orbit coupling, which nothing else has, and a glass's lie in the tails of its bands. Against 10 measured activation energies of H₂'s reaction with dangling bonds and of the H's loss, with zero-point terms, HSE06 was 0.35 eV off on average (16% of their size). That missed our marks, but beat predicting no change between like cases. The others' mean misses were: HISS 0.36 eV (17%), r²SCAN 0.39 eV (18%). At the Si and Ge of a channel, its barriers counted from H₂ in the gas were on average 0.33 eV too low (21%), and its energies to free an H atom 0.48 eV too high (18%). Some of the measured barriers count from H₂ dissolved in the oxide, which could move that first error by 0.1 eV (6%) either way. Those are all in Si, SiGe, SiC or SiO₂, and no other material's, passivant's or step's energy was checked. r²SCAN's anharmonic X–H stretches were on average 2.6% from 12 measured ones, some of them on free surfaces. That failed our check, as it did no better between like cases than predicting no change. Against 10 measured levels of dangling bonds at Si and SiC under SiO₂, HSE06 was 0.58 eV off on average (28% of the gap). That failed our check, as it did no better between like cases than predicting no change. On Si its +1/0 levels were on average 0.31 eV too low (28%), and its 0/−1 levels 0.13 eV too high (12%). Against 46 measured levels of main-group defects in bulk crystals, placed in the middle of such stacks' channels, HSE06 gave a value for 43, and was 0.13 eV off on average (7% of the gap). That missed our marks, but beat predicting no change between like cases. Against 24 measured levels of transition metals placed likewise, HSE06 was 0.18 eV off on average (13% of the gap). That passed our check. Against 9 measured levels in insulators, which are less surely assigned, HSE06 gave a value for 7, and was 0.54 eV off on average (8% of the insulator's calculated gap), mostly too low. That missed our marks, but beat predicting no change between like cases. Against 36 measured valence offsets at insulators, HSE06 was 0.73 eV off on average (36% of their size), mostly too low. That missed our marks, but beat predicting no change between like cases. HSE06's isotropic hyperfine couplings were a median of 22% from 9 measured ones. That missed our marks, but beat predicting no change between like cases. For amorphous Al₂O₃ on amorphous InGaZnO₄, the HSE06 barrier for holes from amorphous InGaZnO₄ into amorphous Al₂O₃, as a mean over its interfaces, is 1.21 eV (127%) under one laboratory's measurement, and has the opposite sign, so which side's band edge is the higher is probably wrong here."], "members": [{"member": "H", "note": "In HSE06 these two charges are never the lowest together. In HSE06's charge +3 the passivant has left the vacancy's neighbours, and bonds only to O64. The stack's own O258 lies within 1.2 Å of the vacant site, so that charge's energies and levels aren't those of an open vacancy. In HSE06's charge +2 the passivant has left the vacancy's neighbours, and bonds only to O258. That charge's energies and levels are those of the open vacancy with the passivant beside it. In HSE06's charge +1 the passivant has left the vacancy's neighbours, and bonds only to O258. That charge's energies and levels are those of the open vacancy with the passivant beside it. Bare: In HSE06 these atoms have left their sites in the clean stack, by up to 1.8 Å: in charge +1, Zn60 and O242; in charge 0, Zn60, O140 and O242. The energies and levels of such a charge include that rearrangement. With the passivant: In HSE06 these atoms have left their sites in the clean stack, by up to 1.9 Å: in charge +3, Zn60 and O258; in charge +2 and +1, Zn60. The energies and levels of such a charge include that rearrangement. With the passivant: In HSE06's charge +3, +2 and +1 the stack has rebonded well beyond the defect, and an atom over 5 Å away has moved by over 1 Å. Its energy and levels include that rearrangement.", "TASK": 0.8}, {"member": "N", "note": "In HSE06 these two charges are never the lowest together. In HSE06's charge +5, +4 and +3 the passivated vacancy has moved or spread, by the test that the bare one has. Such a charge's energies and levels include that rearrangement. Bare: In HSE06 these atoms have left their sites in the clean stack, by up to 1.8 Å: in charge +1, Zn60 and O242; in charge 0, Zn60, O140 and O242. The energies and levels of such a charge include that rearrangement. With the passivant: In HSE06 charge +2 lies 0.36 eV lower, by its relaxation alone, once the defect has moved to a site nearby, which isn't counted here. With the passivant: In HSE06 these atoms have left their sites in the clean stack, by up to 2.7 Å: in charge +5 and +4, N271, Zn60, O75, O140 and O243; in charge +3, N271 and O140; in charge +2, N271; in charge +1, N271 and Zn60; in charge −1, Zn60. The energies and levels of such a charge include that rearrangement. With the passivant: In charge +5 and +1 the atoms ended in different forms in HSE06 and r²SCAN, so part of their difference is one of structure. With the passivant: In HSE06's charge +5, +4 and −1 the stack has rebonded well beyond the defect, and an atom over 5 Å away has moved by over 1 Å. Its energy and levels include that rearrangement. With the passivant: In HSE06 the far atoms' potential fits the model of charge +5, +4 and +3 poorly, so its correction is less sure.", "HSE06": 1.78, "HISS": 2.08, "TASK": 1.24, "r²SCAN": 1.04}]}]}